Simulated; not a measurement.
{"formula": "Cu2ZnGeS4", "space_group": "I-4", "property": "point defect", "of": {"defect": "Li on Zn's site"}, "method": {"name": "HSE06 supercell at one k-point, with the atoms held where r²SCAN left them after a search in PBEsol, and corrected for its size", "program": "VASP 6.6.1, with our DFT code for the band gap and the permittivities, and pydefect 0.10.1 for the correction", "known_error": "Only two deep acceptors' levels were checked, which were 0.06 and 0.13 eV deeper than measured."}, "notes": ["Charges from +1 to −1 were calculated, in a supercell of 48 atoms whose images lie 9.9 Å apart. There, at one mean-value k-point, away from Γ, VASP relaxed six defect structures with PBEsol, and then, with r²SCAN, the best at each charge that the defect held. A relaxation stops, often at its first step in the second functional, once it is predicted to gain under 4 meV more in the first or 8 meV in the second, and that gain is counted. One that runs out of steps may have up to 50 meV left. The size correction (after Kumagai and Oba) uses a static permittivity of 10.3 to 10.7 by axis.", "Only the nearest neighbours are listed, so longer bonds may be left out.", "A shallow level's depth isn't the hybrid's own, since the model takes its mass and permittivity from the study in r²SCAN.", "The remaining notes are on the crystal's structure and ground state.", "r²SCAN puts Cu's and Ag's filled d levels too high, so such a compound's gap is typically 0.6 to 1.1 eV too narrow, and can close."], "caution": "Some of these results are doubtful; see the notes after them.", "values": {"host_band_gap_eV": 1.9, "stable_charges": [0, -1], "transition_levels": [{"charges": "0/-1", "above_valence_band_eV": 0.07, "below_conduction_band_eV": 1.83, "kind": "shallow acceptor"}]}, "structure": {"cell": {"a": 5.308, "c": 10.526}, "sites": [["Cu", "2a", 0, 0, 0], ["Cu", "2c", 0, 0.5, 0.25], ["Zn", "2b", 0, 0, 0.5], ["Ge", "2d", 0, 0.5, 0.75], ["S", "8g", 0.2423, 0.2501, 0.8729]], "relaxed_in": "r²SCAN", "starting_structure": "a calculated one from the Materials Cloud three-dimensional crystals database, as copied in the data set Massive Atomic Diversity"}, "ground_state": {"method": "r²SCAN", "program": "our DFT code", "energy_above_hull_meV_per_atom": 0, "magnetic_order": "none"}, "notes_on_the_results": {"notes": ["VASP then ran HSE06 on two of the defect's structures and on the perfect cell, with the atoms held. Those are the states that were stable in r²SCAN or might become so, and the hybrid hasn't tested any other charge. The valence-band top is the perfect cell's highest level, moved by r²SCAN's step from its k-point to the true top, and the gap of 1.9 eV is HSE06's by our DFT code.", "As the Fermi level rises through the gap, the defect's charge goes from 0 to −1. (0/−1) is shallow: no deeper state of its hole was found, and a hydrogen-like model with a calculated band mass of 0.58 free-electron masses binds it by roughly 0.073 eV. No positive state was found to be stable in the gap.", "Counting from the valence-band top, the study from r²SCAN's energies, in the same gap, has (0/−1) shallow, about 0.073 eV from the valence-band top by a hydrogen-like model.", "At a charge of −1, it has 4 S at 2.35 Å, where Zn had 4 S at 2.33 Å.", "In HSE06 some of the charge is in a band at a charge of 0, so that state is left out.", "These further numbers aren't settled. A state at a charge of 0 isn't counted, since some of the charge is in a band. If it is counted, then by HSE06's own states, at 0 and −1, (0/−1) lies 0.16 eV above the valence-band top. The energy of so spread a hole depends on the cell. At its one k-point, the perfect crystal's highest filled level lies 0.19 eV below the valence-band top, and the hole gains up to 0.15 eV by exchange with itself."]}, "run_times": {"this_property": ["Our DFT code, r²SCAN single point (8 atoms, 75 k-points): 6 s on 4 vCPUs (AMD EPYC).", "Our DFT code, HSE06 single point with band energies (8 atoms, 5×5×5 k-mesh, bands at 1 k-point): 59 s on 16 vCPUs (AMD EPYC).", "Our DFT code, r²SCAN single point with band energies (8 atoms, 128 k-points, bands at 4 k-points): 8 s on 4 vCPUs (AMD EPYC).", "Our DFT code, r²SCAN DFPT Γ-point phonons, permittivity and Born charges with their ground state (8 atoms, 144 k-points, 9×9×9 k-mesh for the density and further k-points of its own for the field's response): 57 s on 16 vCPUs (AMD EPYC).", "pydefect, finite-size charge corrections, 6 runs: 2 to 3 s each on 4 vCPUs (AMD EPYC), summing to 16 s.", "Its runs, timed or not, include those on the perfect crystal, and the semilocal search for the defect's structures."]}}